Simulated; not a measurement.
{"capacitor": "A film of polar (Pca2₁) Hf₀.₅Zr₀.₅O₂ (001), 8 cation planes thick, at the polar bulk's lattice, between Ti-ended TiN(111) electrodes, with Mo in place of the metal of the electrode's first plane at the top face", "model": "It's a periodic stack at 0 K, which starts as one domain with abrupt, coherent interfaces, though the search may move their outermost anions. One slab of the electrode joins the film's top to the next image's bottom, which shorts the capacitor. The cell's area is 79.2 Å², each plane has 6 of the film's cations, and the electrodes are strained onto it. The alloy is one ordered arrangement, with the same composition in every layer, so its gap can differ from a random alloy's. Unless a change is named, the film starts stoichiometric, with each face ending in half of a plane of O, one for each outermost cation. Polarisation is counted from the cubic fluorite's, with every O kept between its two planes of cations.", "method": "Plane-wave PAW DFT in VASP 6.6.1 at 520 eV, with 2 irreducible k-points, Gaussian smearing of 0.15 eV and no spin. For each face the learned potential PET-MAD proposed structures, from a basin-hopping search of the registry and the outermost atoms' places, at one orientation of the electrode. Where it found several low ones, they were ranked by three DFT steps each, in a film of 6 cation planes whose middle was held as in the bulk. The whole stack's atoms and its third cell vector were then relaxed in r²SCAN+rVV10, with PET-MAD proposing the steps. Every other method is a single point on that structure. A barrier is the distance from the Fermi level to the film's band edge, extrapolated to its outermost cations along the straight line of the electrostatic potential at its middle's atoms, whose slope is the field. In a polar (001) fluorite that line is fitted with a tail from each face, which falls to 31% a plane, so its field is the one that the middle would have without the faces' distortions. r²SCAN+rVV10's edges are those of a crystal that repeats the film's middle, on a Γ-centred mesh and without spin–orbit coupling. Each other method's edges are those, moved by its difference from r²SCAN+rVV10 in the bulk. r²SCAN+rVV10, PBEsol, LDA and RPBE, whose gaps are too small, are each self-consistent in the whole stack, as is TASK, whose gap is wider. The values with HSE06's edges keep r²SCAN+rVV10's potential and Fermi level in the stack. The polarisation is the Berry phase of the crystal that repeats the middle, and the displacement field adds the electrons' response to the film's field, by PBEsol's optical permittivity. A layer's offset is null where it lacks a fifth or more of the bulk's anions. A contact is a pair within 1.2 times the sum of its covalent radii, and isn't a bond where anions lie between two metals.", "known_errors": "These ideal interfaces miss our marks against measured ones, which are rough, oxidised and full of defects. Our 52 barriers with HSE06's edges are a mean of 0.6 eV (28%) off, counting three that we couldn't calculate as wholly wrong, and their changes between electrodes 0.47 eV (94%), with 71% of signs right. In GaN the Fermi level always came out too near the valence band, by up to 1.2 eV. In our own tests, HSE06 in the whole stack differed from its edges alone by a mean of 0.15 eV, and by up to 0.7 (25%). An electrode twice as thick moved two stacks' barriers by up to 0.07 eV (3%), and Quantum ESPRESSO matched VASP's PBEsol barriers to a mean of 0.01 eV (under 1%). The barriers' changes on switching also miss our mark. Eight are a mean of 0.7 eV (130%) from measured ones, which is worse than guessing no change. SrRuO₃'s screening length on BaTiO₃ is 2.1 and 3.4 times two measured ones. An electrode twice as thick moved two stacks' changes by 0.05 eV (14 and 10%). The four built-in voltages that we checked against measurements were a mean of 1.3 V (about 190%) off, and two had the wrong sign. These energies have no measured values to be checked against. Faces of nearly the same energy can have very different barriers, and the search can miss a lower one. Between HfO₂, Hf₀.₅Zr₀.₅O₂ and ZrO₂ on one electrode, beyond the usual shift between those films, 30% of the barriers differed by over 0.25 eV (14% of their mean), and the worst by 2.5 eV, which can reverse the change on switching. So such a difference may come from the face that was found, and not from the film or electrode.", "numerical_checks": {"polarised_upwards": "The relaxation took 9 DFT points, and left a largest force of 0.020 eV/Å. With the faces' tails fitted, r²SCAN+rVV10's voltage across the film, as the top's barrier less the bottom's, is 0.97 V, where a plain line gives 0.71. A single point with spin ended with moments of up to 0.28 µB, on Ti, and an energy 0.041 eV a cell lower. A finer k-mesh moves PBEsol's barriers by up to 0.018 eV (0.4% of its gap), and the voltage across the film from 0.890 to 0.889 V (by 0%). Spin moves r²SCAN+rVV10's barriers by up to 0.022 eV (0.5% of its gap), and the voltage across the film from 0.965 to 0.996 V (by 3%).", "polarised_downwards": "The relaxation took 15 DFT points, and left a largest force of 0.046 eV/Å. With the faces' tails fitted, r²SCAN+rVV10's voltage across the film, as the top's barrier less the bottom's, is 0.97 V, where a plain line gives 0.83. A single point with spin ended with moments of up to 0.29 µB, on Ti, and an energy 0.051 eV a cell lower. A finer k-mesh moves PBEsol's barriers by up to 0.004 eV (0.1% of its gap), and the voltage across the film from 0.839 to 0.846 V (by 1%). Spin moves r²SCAN+rVV10's barriers by up to 0.009 eV (0.2% of its gap), and the voltage across the film from 0.973 to 0.970 V (by 0%)."}, "the_film's_bulk": {"lattice": "stress-free", "atoms_in_its_cell": 12, "that_cell's_r²SCAN+rVV10_edges_A": [5.245, 5.035, 5.057], "angles_deg": [90.0, 90.0, 90.0], "gaps_eV": {"r²SCAN+rVV10": 4.59, "PBEsol": 4.03, "LDA": 3.97, "RPBE": 4.14, "TASK": 5.33, "HSE06": 5.75}, "the_polar_phase's_r²SCAN+rVV10_polarisation_across_the_film_uC_per_cm2": 54.7, "its_PBEsol_optical_permittivity": 5.22}, "the_electrodes": {"crystal": "rock-salt TiN", "face": "Ti-ended TiN(111)", "r²SCAN+rVV10_bulk_a_b_c_A": [4.222, 4.222, 4.222], "principal_strains_to_fit_the_film_percent": [1.4, 1.2], "atomic_planes": 7, "atoms_in_its_first_plane": {"Ti": 10}}, "on_switching": {"about": "Each polarity has its own lowest interfaces, so these include any change in their bonding or registry, which a real electrode may not follow. The effective screening length is ε₀ times the barrier's change over the displacement field's, and is negative where that bonding outweighs the imperfect screening.", "the_bottom_electrode": {"electron_barrier_with_the_polarisation_pointing_away_less_towards_it_eV": {"r²SCAN+rVV10": 0.59, "PBEsol": 0.49, "LDA": 0.48, "RPBE": 0.53, "TASK": 0.72, "the_methods_agree_in_sign": "yes", "PBEsol_on_a_finer_k-mesh": 0.51, "r²SCAN+rVV10_with_spin": 0.57}, "r²SCAN+rVV10_effective_screening_length_A": 0.049}, "the_top_electrode": {"electron_barrier_with_the_polarisation_pointing_away_less_towards_it_eV": {"r²SCAN+rVV10": -0.58, "PBEsol": -0.54, "LDA": -0.55, "RPBE": -0.56, "TASK": -0.64, "the_methods_agree_in_sign": "yes", "PBEsol_on_a_finer_k-mesh": -0.55, "r²SCAN+rVV10_with_spin": -0.6}, "r²SCAN+rVV10_effective_screening_length_A": -0.048}, "built-in_voltage_as_the_top's_electron_barrier_less_the_bottom's_interpolated_to_no_displacement_field_V": {"r²SCAN+rVV10": 0.97, "PBEsol": 0.86, "LDA": 0.83, "RPBE": 0.9, "TASK": 1.11, "the_methods_agree_in_sign": "yes"}, "mean_of_the_two_electron_barriers_upwards_less_downwards_eV": {"r²SCAN+rVV10": 0.59, "PBEsol": 0.52, "LDA": 0.51, "RPBE": 0.54, "TASK": 0.68, "the_methods_agree_in_sign": "yes"}, "energy_polarised_upwards_less_downwards_J_per_m2": {"r²SCAN+rVV10": -1.09, "PBEsol": -1.08, "LDA": -0.97, "RPBE": -1.23, "the_methods_agree_in_sign": "yes", "PBEsol_on_a_finer_k-mesh": -1.06, "r²SCAN+rVV10_with_spin": -1.09}, "r²SCAN+rVV10_voltage_on_the_top_electrode_that_would_make_both_equally_stable_to_first_order_V": 1.02}, "what_the_change_does": {"about": "These are against the same capacitor with no change. The changed face was searched afresh, so they include any change in its reconstruction or registry, which can outweigh a small change's own effect.", "without_the_change": "It stays polar, with 90% of the bulk's polarisation across its middle, though at a face it became distorted.", "polarised_upwards": {"outcome": "It stays polar, with 114% of the bulk's polarisation across its middle.", "shift_of_the_top's_electron_barrier_eV": {"r²SCAN+rVV10": 1.56, "PBEsol": 1.38, "LDA": 1.35, "RPBE": 1.45, "TASK": 1.8, "the_methods_agree_in_sign": "yes"}}, "polarised_downwards": {"outcome": "It stays polar, with 82% of the bulk's polarisation across its middle, though at a face it became distorted.", "shift_of_the_top's_electron_barrier_eV": {"r²SCAN+rVV10": 0.44, "PBEsol": 0.37, "LDA": 0.34, "RPBE": 0.39, "TASK": 0.52, "the_methods_agree_in_sign": "yes"}}}, "polarised_upwards": {"outcome": "It stays polar, with 114% of the bulk's polarisation across its middle.", "between_the_outermost_cation_planes_A": 17.55, "barriers_at_the_bottom_and_top_eV": {"HSE06's edges on r²SCAN+rVV10's line-up": {"for_electrons": [1.41, 2.37], "for_holes": [4.38, 3.42]}, "r²SCAN+rVV10": {"for_electrons": [0.98, 1.95], "for_holes": [3.64, 2.68]}, "PBEsol": {"for_electrons": [0.8, 1.69], "for_holes": [3.26, 2.37]}, "LDA": {"for_electrons": [0.77, 1.65], "for_holes": [3.24, 2.36]}, "RPBE": {"for_electrons": [0.86, 1.77], "for_holes": [3.31, 2.4]}, "TASK": {"for_electrons": [1.25, 2.31], "for_holes": [4.11, 3.05]}, "PBEsol_on_a_finer_k-mesh": {"for_electrons": [0.82, 1.71], "for_holes": [3.24, 2.35]}, "r²SCAN+rVV10_with_spin": {"for_electrons": [0.96, 1.96], "for_holes": [3.67, 2.67]}}, "upward_field_in_the_film_MV_per_cm": {"r²SCAN+rVV10": 5.5, "PBEsol": 5.1, "LDA": 5.0, "RPBE": 5.2, "TASK": 6.0}, "r²SCAN+rVV10_in_the_middle": {"upward_polarisation_of_its_structure_at_no_field_uC_per_cm2": 62.5, "upward_displacement_field_uC_per_cm2": 65.1, "strain_across_the_film_percent": -0.3}, "r²SCAN+rVV10_cation_planes_from_the_bottom": {"height_A": [0.0, 2.49, 5.02, 7.54, 10.07, 12.58, 15.09, 17.55], "cations'_offset_above_their_layer's_anions_A": [null, 0.31, 0.32, 0.33, 0.33, 0.34, 0.34, null], "that_offset_in_the_bulk_A": [0.29, 0.29, 0.29, 0.29, 0.29, 0.29, 0.29, 0.29], "states_at_the_Fermi_level_per_eV_and_cation": [0.18, 0.0073, 0.00078, 6.3e-05, 3.3e-05, 0.0003, 0.004, 0.078], "cations'_mean_Bader_charge_e": [2.24, 2.66, 2.67, 2.67, 2.67, 2.67, 2.66, 2.28]}, "r²SCAN+rVV10_interfaces": {"bottom": {"outermost_cations_to_the_electrode's_first_plane_A": 2.81, "that_plane's_buckling_A": 0.11, "outermost_non-metals'_heights_beyond_those_cations_A": {"O": [1.43, 1.47, 1.52, 1.55, 1.68, 1.7]}, "contacts_from_the_film_to_the_electrode": [{"pair": "O–Ti", "per_nm2": 22.7, "shortest_and_mean_A": [2.07, 2.15]}, {"pair": "Zr–Ti", "per_nm2": 12.6, "shortest_and_mean_A": [2.94, 3.44]}, {"pair": "Hf–Ti", "per_nm2": 13.9, "shortest_and_mean_A": [2.96, 3.48]}], "Bader_charge_of_the_electrode's_nearer_half_e_per_nm2": 5.79, "outermost_non-metals'_mean_Bader_charges_e": {"O": -1.4}, "search": "PET-MAD relaxed 192 structures, and DFT tried 4. In J/m² over the chosen one they had 0.05, 0.00, 0.08, 0.08 in r²SCAN+rVV10, roughly, and -0.01, 0.00, 0.02, 0.09 on PET-MAD."}, "top": {"outermost_cations_to_the_electrode's_first_plane_A": 2.51, "that_plane's_buckling_A": 0.41, "outermost_non-metals'_heights_beyond_those_cations_A": {"O": [0.23, 0.27, 0.31, 0.34, 0.41, 1.19]}, "contacts_from_the_film_to_the_electrode": [{"pair": "O–Mo", "per_nm2": 10.1, "shortest_and_mean_A": [2.05, 2.19]}, {"pair": "Hf–Mo", "per_nm2": 12.6, "shortest_and_mean_A": [2.76, 3.17]}, {"pair": "Zr–Mo", "per_nm2": 12.6, "shortest_and_mean_A": [2.8, 3.15]}], "Bader_charge_of_the_electrode's_nearer_half_e_per_nm2": 0.26, "outermost_non-metals'_mean_Bader_charges_e": {"O": -1.27}, "search": "PET-MAD relaxed 192 structures, and DFT tried 4. In J/m² over the chosen one they had 0.04, 0.00, 0.00, 0.08 in r²SCAN+rVV10, roughly, and -0.04, -0.00, 0.00, 0.00 on PET-MAD."}}, "r²SCAN+rVV10_structure": {"formula": "O96Hf24Zr24Mo10N30Ti30", "cell_A": [[5.245, 0.0, 0.0], [0.005, 15.105, 0.0], [-1.266, 4.882, 29.988]], "only_these_atoms_are_printed": "those from 0.7 Å inside the outermost cations' planes to 3.7 Å outside", "atoms_x_y_z_A": "Ti 3.40 11.95 -2.87; Ti 0.81 10.44 -2.86; Ti 0.77 4.47 -2.83; Ti 0.73 13.49 -2.83; Ti 3.42 2.86 -2.81; Ti 3.34 8.96 -2.78; Ti 3.38 5.93 -2.78; Ti 0.67 1.42 -2.78; Ti 3.27 15.00 -2.78; Ti 0.78 7.43 -2.76; O 4.33 10.50 -1.70; O 1.71 11.99 -1.68; O 4.24 1.28 -1.55; O 1.45 14.93 -1.52; O 4.13 13.53 -1.47; O 1.45 9.01 -1.43; Hf 5.11 15.00 -0.05; Zr 2.52 7.53 -0.04; Zr 2.56 2.45 -0.02; Hf 5.18 4.95 -0.02; Hf 5.22 9.92 0.05; Zr 2.58 12.57 0.08; O 3.47 5.89 0.63; O 0.82 1.50 0.69; O 0.83 6.58 0.69; Hf 0.28 7.63 17.42; Zr 2.92 9.64 17.51; Zr 2.81 14.97 17.59; Hf 0.20 2.50 17.60; Zr 2.84 5.11 17.60; Hf 0.23 12.54 17.60; O 2.28 7.25 17.78; O 4.74 0.58 17.83; O 2.10 1.75 17.87; O 4.72 5.88 17.89; O 1.56 11.12 17.96; O 4.09 10.91 18.75; Mo 2.19 7.71 19.88; Mo 4.76 0.36 19.92; Mo 2.13 1.76 19.95; Mo 4.74 6.20 19.96; Mo 1.95 10.92 19.96; Mo 4.69 9.05 19.97; Mo 2.12 13.89 20.17; Mo 4.73 3.24 20.25; Mo 4.81 12.43 20.27; Mo 2.12 4.77 20.29; N 2.88 9.33 21.14; N 0.31 10.68 21.18; N 0.43 7.72 21.19; N 2.93 12.26 21.23; N 3.05 0.30 21.24"}}, "polarised_downwards": {"outcome": "It stays polar, with 82% of the bulk's polarisation across its middle, though at a face it became distorted.", "between_the_outermost_cation_planes_A": 17.48, "barriers_at_the_bottom_and_top_eV": {"HSE06's edges on r²SCAN+rVV10's line-up": {"for_electrons": [0.82, 1.79], "for_holes": [4.91, 3.94]}, "r²SCAN+rVV10": {"for_electrons": [0.39, 1.37], "for_holes": [4.17, 3.2]}, "PBEsol": {"for_electrons": [0.31, 1.15], "for_holes": [3.69, 2.85]}, "LDA": {"for_electrons": [0.29, 1.1], "for_holes": [3.65, 2.85]}, "RPBE": {"for_electrons": [0.33, 1.22], "for_holes": [3.79, 2.9]}, "TASK": {"for_electrons": [0.53, 1.66], "for_holes": [4.77, 3.64]}, "PBEsol_on_a_finer_k-mesh": {"for_electrons": [0.31, 1.15], "for_holes": [3.69, 2.85]}, "r²SCAN+rVV10_with_spin": {"for_electrons": [0.39, 1.36], "for_holes": [4.18, 3.21]}}, "upward_field_in_the_film_MV_per_cm": {"r²SCAN+rVV10": 5.6, "PBEsol": 4.8, "LDA": 4.6, "RPBE": 5.1, "TASK": 6.5}, "r²SCAN+rVV10_in_the_middle": {"upward_polarisation_of_its_structure_at_no_field_uC_per_cm2": -44.6, "upward_displacement_field_uC_per_cm2": -42.0, "strain_across_the_film_percent": 0.3}, "r²SCAN+rVV10_cation_planes_from_the_bottom": {"height_A": [0.0, 2.31, 4.82, 7.36, 9.9, 12.44, 14.97, 17.48], "cations'_offset_above_their_layer's_anions_A": [null, -0.16, -0.24, -0.24, -0.24, -0.24, -0.23, null], "that_offset_in_the_bulk_A": [-0.29, -0.29, -0.29, -0.29, -0.29, -0.29, -0.29, -0.29], "states_at_the_Fermi_level_per_eV_and_cation": [0.31, 0.049, 0.0095, 0.00062, 0.00011, 0.00049, 0.0086, 0.11], "nearest_phase_of_each_pair_of_neighbouring_layers": ["distorted", "polar downwards", "polar downwards", "polar downwards", "polar downwards", "polar downwards", "polar downwards"], "cations'_mean_Bader_charge_e": [1.97, 2.54, 2.64, 2.67, 2.67, 2.67, 2.67, 2.38]}, "r²SCAN+rVV10_interfaces": {"bottom": {"outermost_cations_to_the_electrode's_first_plane_A": 2.64, "that_plane's_buckling_A": 0.22, "outermost_non-metals'_heights_beyond_those_cations_A": {"O": [1.27, 1.28, 1.3, 1.3, 1.48, 1.57]}, "contacts_from_the_film_to_the_electrode": [{"pair": "O–Ti", "per_nm2": 22.7, "shortest_and_mean_A": [2.08, 2.18]}, {"pair": "Hf–Ti", "per_nm2": 12.6, "shortest_and_mean_A": [2.86, 3.28]}, {"pair": "Zr–Ti", "per_nm2": 13.9, "shortest_and_mean_A": [2.87, 3.38]}], "the_film_is_reconstructed_here": "Its atoms under the outermost cations lie up to 0.9 Å from the bulk's sites.", "Bader_charge_of_the_electrode's_nearer_half_e_per_nm2": 5.62, "outermost_non-metals'_mean_Bader_charges_e": {"O": -1.41}, "search": "PET-MAD relaxed 192 structures, and DFT tried 4. In J/m² over the chosen one they had 0.00, 0.08, 0.08, 0.11 in r²SCAN+rVV10, roughly, and 0.00, 0.01, 0.04, 0.08 on PET-MAD."}, "top": {"outermost_cations_to_the_electrode's_first_plane_A": 2.64, "that_plane's_buckling_A": 0.21, "outermost_non-metals'_heights_beyond_those_cations_A": {"O": [1.36, 1.38, 1.4, 1.44, 1.6, 1.64]}, "contacts_from_the_film_to_the_electrode": [{"pair": "O–Mo", "per_nm2": 22.7, "shortest_and_mean_A": [2.11, 2.22]}, {"pair": "Zr–Mo", "per_nm2": 13.9, "shortest_and_mean_A": [2.77, 3.27]}, {"pair": "Hf–Mo", "per_nm2": 11.4, "shortest_and_mean_A": [2.91, 3.29]}], "Bader_charge_of_the_electrode's_nearer_half_e_per_nm2": 3.69, "outermost_non-metals'_mean_Bader_charges_e": {"O": -1.27}, "search": "PET-MAD relaxed 192 structures, and DFT tried 4. In J/m² over the chosen one they had 0.00, 0.03, 0.04, 0.08 in r²SCAN+rVV10, roughly, and 0.00, 0.12, 0.13, 0.13 on PET-MAD."}}, "r²SCAN+rVV10_structure": {"formula": "O96Hf24Zr24Ti30N30Mo10", "cell_A": [[5.245, 0.0, 0.0], [0.005, 15.105, 0.0], [-1.644, -4.11, 29.91]], "only_these_atoms_are_printed": "those from 0.7 Å inside the outermost cations' planes to 3.7 Å outside", "atoms_x_y_z_A": "N 0.11 8.96 -3.67; N 2.78 7.42 -3.66; Ti 3.66 15.01 -2.76; Ti 0.99 1.40 -2.74; Ti 1.00 13.52 -2.69; Ti 3.57 2.93 -2.69; Ti 1.02 7.47 -2.65; Ti 3.66 5.87 -2.64; Ti 0.94 4.45 -2.60; Ti 3.51 11.97 -2.59; Ti 3.61 8.93 -2.56; Ti 0.98 10.47 -2.54; O 1.89 15.02 -1.57; O 4.48 1.42 -1.48; O 4.37 13.68 -1.30; O 1.79 2.99 -1.30; O 1.79 12.01 -1.28; O 4.44 4.24 -1.27; Zr 2.65 4.89 -0.13; Hf 0.08 12.34 -0.03; Hf 0.12 2.64 -0.02; Zr 2.64 9.99 -0.01; Hf 0.01 7.60 0.03; Zr 2.98 14.91 0.17; Hf 5.22 15.01 17.42; Hf 0.11 10.08 17.43; Zr 2.73 12.46 17.49; Zr 2.74 7.37 17.49; Hf 0.09 4.98 17.52; Zr 2.70 2.47 17.52; O 1.01 3.38 18.84; O 3.85 10.93 18.86; O 1.27 6.26 18.88; O 3.81 13.95 18.91; O 1.06 0.39 19.08; O 0.94 9.26 19.12; Mo 2.27 4.67 19.99; Mo 1.86 11.06 20.03; Mo 4.92 12.41 20.08; Mo 4.40 0.66 20.11; Mo 4.53 6.24 20.12; Mo 4.48 3.41 20.13; Mo 2.06 1.98 20.17; Mo 4.37 9.06 20.19; Mo 2.18 7.83 20.20; Mo 1.95 13.82 20.20"}}, "run_times": ["r²SCAN+rVV10 relaxation of the film's bulk crystal in VASP (12 atoms): 974 s on 32 vCPUs (AMD EPYC).", "r²SCAN+rVV10, PBEsol, LDA, RPBE, TASK band edges of the film's bulk crystal in VASP (12 atoms): 110 s on 32 vCPUs (AMD EPYC).", "HSE06 band edges of the film's bulk crystal in VASP (12 atoms): 2,856 s on 32 vCPUs (AMD EPYC).", "r²SCAN+rVV10 Berry phases and PBEsol optical permittivity of the film's bulk crystal in VASP (12 atoms): 1,084 s on 32 vCPUs (AMD EPYC).", "r²SCAN+rVV10 relaxation of an electrode's bulk crystal in VASP (8 atoms): 752 s on 16 vCPUs (AMD EPYC).", "search for an interface's structure with the learned potential PET-MAD, 4 runs (142 atoms): 795 to 886 s each on 32 vCPUs (AMD EPYC).", "first relaxation of a capacitor with the learned potential PET-MAD, 18 runs (178 to 214 atoms): 18 to 47 s each on 8 vCPUs (AMD EPYC, Intel Xeon).", "r²SCAN+rVV10 relaxation of a capacitor in VASP, with steps from PET-MAD, 20 runs (178 to 214 atoms): 2,764 to 11,917 s each on 32 vCPUs (AMD EPYC, Intel Xeon).", "r²SCAN+rVV10 single point of a capacitor in VASP, with Bader charges by critic2, 3 runs (214 atoms): 1,999 to 7,360 s each on 32 vCPUs (AMD EPYC).", "PBEsol, LDA, RPBE single points of a capacitor in VASP, 3 runs (214 atoms): 1,616 to 3,673 s each on 32 vCPUs (AMD EPYC, Intel Xeon).", "PBEsol single point of a capacitor in VASP, 3 runs (214 atoms): 2,226 to 4,145 s each on 32 vCPUs (AMD EPYC, Intel Xeon).", "r²SCAN+rVV10 single point of a capacitor with spin in VASP, 3 runs (214 atoms): 4,633 to 7,657 s each on 32 vCPUs (AMD EPYC).", "TASK single point of a capacitor in VASP, 3 runs (214 atoms): 1,863 to 2,237 s each on 32 vCPUs (AMD EPYC).", "r²SCAN+rVV10 band edges and Berry phase of a crystal that repeats the film's middle in VASP, 3 runs (12 atoms): 80 to 93 s each on 32 vCPUs (AMD EPYC)."]}